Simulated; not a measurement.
{"formula": "Bi6Cr2O15", "space_group": "Ccc2", "property": "orbital make-up of the electronic states", "method": {"name": "r²SCAN, with Löwdin's projections of the states", "program": "our DFT code", "known_error": "In our tests on 61 crystals, our DFT code and VASP agreed within 0.05 eV on a centre and 1 point on a share nine times in ten, but another choice of orbitals often changes a share by 10 to 60% of itself, and typically moves a centre by 0.1 eV, or by 0.3 for an early metal's d and 0.7 for a metal's p."}, "notes": ["Our DFT code projects the states on free atoms' orbitals, made orthogonal by Löwdin's method, and our own script averages over energy, so counts and shares are approximate.", "A shell's centre is the mean energy of the middle 80% of its filled states, over all its element's atoms, and its marks are the means around their 10% and 90% points. Its count includes its share of the bonds, so a formally empty shell has one too.", "What a shell has below the lowest energy that is counted, as in the 2s bands of N, O and F, is left out, so its count can be short.", "Energies are from the valence-band top, and states are counted down to −12 eV, or −17 for Bi 6s. A shell may have gaps between its marks, so its centre is a mean and needn't be a level. Weight in a distant band can pull a mark far out, and the centre too.", "The shares of the highest filled and the lowest empty state are means over any states that are degenerate with them. Those within 0.3 eV can differ, since a flatter band nearby can outweigh that state.", "The rest of the states lies in shells that aren't named, such as most elements' outer s, or in no orbital, as between the atoms. Most metals' empty p shells aren't projected on, so their neighbours' counts and shares take in part of that weight.", "These states are calculated without spin–orbit coupling, which would split Bi 6p."], "structure": {"cell": {"a": 12.466, "b": 19.912, "c": 5.921}, "sites": [["Bi", "8d", 0.0993, 0.2015, -0.0005], ["Bi", "8d", 0.1081, 0.0642, 0.3989], ["Bi", "8d", 0.1817, 0.4326, 1], ["Cr", "8d", 0.131, 0.3378, 0.5285], ["O", "4a", 0, 0, 0.2231], ["O", "8d", 0.0104, 0.1568, 0.2768], ["O", "8d", 0.0493, 0.275, 0.5871], ["O", "8d", 0.0679, 0.4088, 0.5349], ["O", "8d", 0.1555, 0.097, 0.0517], ["O", "8d", 0.1867, 0.3279, 0.2794], ["O", "8d", 0.2245, 0.3408, 0.7301], ["O", "8d", 0.2478, 0.4982, 0.2642]], "relaxed_in": "r²SCAN", "starting_structure": "a calculated one from the Materials Project"}, "values": {"filled_shells": {"Bi 6s": {"electrons_per_atom": 1.7, "centre_eV": -7.65, "lower_mark_eV": -9.7, "upper_mark_eV": -0.8}, "Bi 6p": {"electrons_per_atom": 1.3, "centre_eV": -2.99, "lower_mark_eV": -4.7, "upper_mark_eV": -0.7}, "Cr 3d": {"electrons_per_atom": 3.9, "centre_eV": -3.9, "lower_mark_eV": -4.7, "upper_mark_eV": -2.6}, "O 2p": {"electrons_per_atom": 4.8, "centre_eV": -2.22, "lower_mark_eV": -4.7, "upper_mark_eV": -0.5}}, "shares_within_0.3_eV_of_the_valence_band_top_percent": {"O 2p": 78, "Bi 6s": 12, "Bi 6p": 7, "Cr 3d": 1, "the rest": 2}, "shares_within_0.3_eV_of_the_conduction_band_bottom_percent": {"Cr 3d": 51, "O 2p": 36, "Bi 6p": 7, "the rest": 5}, "shares_of_the_highest_filled_state_percent": {"O 2p": 79, "Bi 6s": 12, "Bi 6p": 7, "Cr 3d": 1, "the rest": 2}, "shares_of_the_lowest_empty_state_percent": {"Cr 3d": 51, "O 2p": 30, "Bi 6p": 13, "the rest": 5}}, "ground_state": {"method": "r²SCAN", "program": "our DFT code", "energy_above_hull_meV_per_atom": 0, "magnetic_order": "none"}, "notes_on_the_results": {"notes": ["The remaining notes are on the crystal's structure and ground state.", "Without spin–orbit coupling, a wide gap in r²SCAN of an oxide of Bi is typically within about 10% of the measured edge of absorption."]}, "run_times": {"this_property": ["Our DFT code, r²SCAN single point with density of states (46 atoms, 45 k-points, 360-point k-mesh for the density of states): 5.2 min on 16 vCPUs (AMD EPYC)."]}}